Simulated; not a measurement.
{"material": "amorphous Si₅₃B₄₇ oxynitride with 35% N", "family": "silicate glasses and oxynitrides", "design": {"base": "Si", "second": "B", "second_percent": 47, "third": null, "third_percent": 0, "fourth": null, "fourth_percent": 0, "nitrogen": 35}, "nominal_atomic_percent": {"B": 18.78, "N": 21.01, "O": 39.02, "Si": 21.18}, "method": "One cell of this glass, which learned potentials quenched from the melt and DFT then relaxed. One cell's values scatter about the glass's. Springs kept the hot anions from pairing. So fast a quench leaves more disorder than a real glass has, and the composition may really crystallise or unmix. VASP then calculated the cells in r²SCAN+rVV10 at one k-point, without spin. A cell counts as relaxed if no force is over 0.15 eV/Å. A learned potential proposes how the ions follow a strain or a field, and directions in which it slides are pinned. That can leave one cell's modulus a fifth too high. The moduli are Voigt's averages, an upper bound. Neighbours are counted within 1.32 times the cation's usual distance to its three nearest anions, and their means are over the cations. The mean bond length averages each kind of bond's median. The formation energy is from the elements' crystals and molecules, whose runs had their own cutoff and k-meshes, with no correction. The electrons' responses are plain r²SCAN's. The spectrum is of independent electrons on a finer mesh, with the empty bands raised by HSE06's shift. Tauc's line is fitted where α is 30,000 to 200,000 per cm, and no gap is given where it ends well below the cells' lowest transitions. The index is at 633 nm, from ε∞ in a finite field, with that spectrum's dispersion.", "check_against_measurements": {"summary": "Against measurements on dense films and bulk glasses of oxides and oxynitrides, this method's mean error, and its root-mean-square error in a change, were: density 1% low and 5% (45 cases); Young's modulus 18% low and 21% (29 cases); index 1% high and 3% (34 cases); dielectric constant κ 3% low and 37% (76 cases); Tauc gap 13% low and 23% (31 cases, and 1 with no value). Over amorphous materials of all sorts, they were 1% high and 2% for 50 bond lengths, and 1% high and 13% for 53 coordination numbers. No formation energy or thermal conductivity was compared.", "properties": {"density": {"bar": "met", "least_change_taken_as_resolved": "12%"}, "Young's modulus": {"bar": "missed, with an error in a change of 21% (23% among films), against a bar of 11% and 64% for predicting no change", "least_change_taken_as_resolved": "26%"}, "refractive index": {"bar": "missed, with an error in a change of 4.1% among films, against a bar of 3.5% and 19% for predicting no change", "least_change_taken_as_resolved": "7%"}, "dielectric constant κ": {"bar": "missed, with an error in a change of 37% (45% among films), against a bar of 15% and 90% for predicting no change", "least_change_taken_as_resolved": "57%"}, "Tauc gap": {"bar": "missed, with an error in a change of 23%, against a bar of 9% and 39% for predicting no change", "least_change_taken_as_resolved": "26%"}, "mean bond length": {"bar": "missed, with an error in a change of 2.7% among films, against a bar of 2% and 22% for predicting no change", "least_change_taken_as_resolved": "4%"}, "mean coordination number": {"bar": "missed, with an error in a change of 13% (15% among films), against a bar of 10% and 69% for predicting no change", "least_change_taken_as_resolved": "17%"}}}, "caution": "Some of these results are doubtful; see the notes after them.", "atoms_in_the_cell": {"B": 19, "N": 21, "O": 39, "Si": 21}, "density_g_per_cm3": 2.27, "youngs_modulus_gpa": 86.163, "mean_coordination": 3.475, "mean_bond_length_angstrom": 1.562, "formation_energy_ev_per_atom": -2.062, "bulk_modulus_gpa": 59.705, "shear_modulus_gpa": 34.206, "failures": [], "structure_from_the_learned_potential": {"cubic_cell_side_angstrom": 10.782, "positions_angstrom": {"B": [[8.822, 3.517, 9.769], [3.88, 1.499, 1.649], [0.95, 5.977, 1.329], [10.607, 0.469, 6.909], [4.892, 4.468, 8.896], [1.823, 10.061, 6.503], [4.853, 6.419, 7.175], [6.529, 8.592, 0.609], [4.602, 4.94, 5.516], [5.564, 9.875, 8.571], [9.291, 5.342, 0.713], [2.258, 2.863, 3.849], [6.507, 6.732, 5.184], [5.679, 6.374, 1.221], [7.629, 3.5, 0.836], [0.461, 8.389, 2.0], [9.518, 0.885, 4.844], [9.349, 7.064, 7.276], [0.648, 10.007, 4.143]], "N": [[2.034, 5.132, 0.791], [8.156, 3.575, 6.189], [5.313, 5.884, 8.479], [5.935, 7.274, 0.209], [8.031, 4.759, 1.474], [4.664, 8.784, 8.985], [7.193, 3.637, 3.717], [3.588, 7.182, 7.122], [1.737, 9.952, 5.11], [5.48, 5.564, 2.201], [8.331, 1.234, 4.115], [5.423, 6.084, 5.864], [10.5, 5.348, 1.724], [5.144, 3.685, 5.538], [1.466, 3.608, 3.001], [0.614, 10.329, 7.436], [3.07, 2.073, 4.453], [10.479, 4.18, 6.949], [9.885, 1.392, 6.268], [6.008, 1.503, 5.347], [1.067, 9.144, 3.061]], "O": [[5.723, 9.44, 1.288], [3.132, 1.759, 9.376], [3.793, 1.685, 6.929], [7.177, 6.271, 4.068], [10.229, 6.592, 8.195], [10.09, 9.02, 9.732], [9.131, 6.678, 0.122], [6.345, 10.071, 3.727], [3.63, 2.853, 1.602], [8.907, 6.299, 6.227], [6.75, 9.48, 8.037], [10.027, 8.76, 1.531], [2.708, 7.442, 4.493], [7.54, 2.284, 1.51], [3.09, 0.613, 0.942], [1.175, 7.332, 1.439], [3.38, 6.893, 10.075], [9.785, 2.821, 2.761], [5.265, 3.224, 8.427], [1.158, 6.312, 6.389], [6.826, 7.949, 5.75], [3.876, 9.42, 3.2], [9.651, 4.412, 10.332], [7.866, 10.271, 5.862], [1.135, 0.091, 10.022], [7.781, 8.937, 0.249], [1.777, 8.498, 8.907], [10.04, 4.853, 4.336], [3.003, 9.808, 7.122], [1.364, 2.492, 0.391], [5.294, 0.433, 8.698], [3.917, 4.402, 9.859], [4.916, 0.968, 2.35], [1.645, 5.22, 8.808], [10.318, 10.752, 4.258], [7.548, 3.359, 10.25], [8.914, 8.347, 7.349], [3.234, 5.086, 5.44], [9.184, 2.605, 8.739]], "Si": [[10.592, 4.206, 2.953], [9.342, 4.81, 5.772], [9.382, 2.883, 7.181], [8.213, 2.498, 2.974], [5.186, 10.17, 2.614], [0.533, 5.486, 7.675], [2.643, 6.543, 5.825], [4.924, 7.186, 9.623], [6.982, 5.112, 2.864], [2.542, 8.93, 3.923], [7.551, 8.96, 6.739], [3.213, 8.531, 8.118], [4.379, 2.147, 5.487], [2.145, 3.54, 1.389], [0.651, 9.633, 9.115], [4.419, 1.781, 8.405], [2.154, 1.227, 10.536], [7.027, 0.327, 4.748], [6.733, 3.128, 5.273], [2.678, 5.436, 10.054], [9.271, 8.254, 0.173]]}}, "structure_relaxed_by_dft": {"cubic_cell_side_angstrom": 10.782, "positions_angstrom": {"B": [[8.837, 3.517, 9.762], [3.89, 1.502, 1.644], [0.946, 5.981, 1.321], [10.616, 0.471, 6.901], [4.909, 4.471, 8.897], [1.845, 10.075, 6.505], [4.87, 6.427, 7.178], [6.53, 8.597, 0.61], [4.606, 4.927, 5.504], [5.554, 9.881, 8.575], [9.287, 5.355, 0.713], [2.251, 2.861, 3.858], [6.507, 6.719, 5.199], [5.66, 6.383, 1.253], [7.627, 3.504, 0.831], [0.465, 8.401, 1.989], [9.506, 0.866, 4.851], [9.351, 7.068, 7.28], [0.644, 10.007, 4.142]], "N": [[2.029, 5.125, 0.786], [8.159, 3.564, 6.19], [5.317, 5.887, 8.483], [5.938, 7.271, 0.234], [8.016, 4.768, 1.468], [4.669, 8.786, 9.001], [7.19, 3.635, 3.712], [3.606, 7.184, 7.125], [1.74, 9.968, 5.109], [5.46, 5.577, 2.239], [8.321, 1.241, 4.131], [5.436, 6.057, 5.873], [10.499, 5.345, 1.725], [5.141, 3.669, 5.514], [1.47, 3.625, 3.011], [0.627, 10.327, 7.428], [3.059, 2.039, 4.43], [10.487, 4.187, 6.94], [9.889, 1.394, 6.26], [5.989, 1.487, 5.333], [1.076, 9.142, 3.059]], "O": [[5.723, 9.451, 1.281], [3.111, 1.76, 9.364], [3.772, 1.697, 6.918], [7.18, 6.272, 4.072], [10.23, 6.591, 8.201], [10.084, 9.02, 9.72], [9.133, 6.69, 0.123], [6.347, 10.057, 3.725], [3.63, 2.857, 1.602], [8.903, 6.3, 6.231], [6.741, 9.486, 8.036], [10.029, 8.777, 1.523], [2.722, 7.447, 4.501], [7.534, 2.289, 1.507], [3.106, 0.611, 0.932], [1.171, 7.336, 1.423], [3.383, 6.897, 10.079], [9.784, 2.823, 2.767], [5.259, 3.219, 8.422], [1.167, 6.334, 6.404], [6.804, 7.946, 5.772], [3.88, 9.428, 3.206], [9.658, 4.418, 10.331], [7.865, 10.264, 5.862], [1.138, 0.076, 10.023], [7.776, 8.945, 0.232], [1.775, 8.492, 8.893], [10.025, 4.861, 4.334], [3.026, 9.806, 7.119], [1.358, 2.477, 0.409], [5.28, 0.44, 8.692], [3.938, 4.41, 9.872], [4.921, 0.972, 2.355], [1.659, 5.221, 8.806], [10.288, 10.713, 4.272], [7.557, 3.358, 10.239], [8.912, 8.352, 7.351], [3.232, 5.082, 5.458], [9.209, 2.604, 8.737]], "Si": [[10.591, 4.21, 2.957], [9.334, 4.811, 5.775], [9.4, 2.877, 7.173], [8.211, 2.491, 2.976], [5.189, 10.17, 2.611], [0.539, 5.487, 7.678], [2.653, 6.55, 5.835], [4.933, 7.184, 9.639], [6.975, 5.114, 2.87], [2.543, 8.934, 3.929], [7.544, 8.96, 6.746], [3.22, 8.528, 8.122], [4.366, 2.139, 5.471], [2.141, 3.537, 1.395], [0.647, 9.627, 9.099], [4.404, 1.785, 8.395], [2.149, 1.218, 10.535], [7.024, 0.317, 4.747], [6.736, 3.112, 5.266], [2.687, 5.433, 10.056], [9.269, 8.268, 0.166]]}}, "notes_on_the_results": {"known_limit": "Over the 6 cells of amorphous Si₅₃B₄₇ oxynitride with 35% N, 10 of the 113 B atoms have only two neighbours. The learned potential's fast quench often leaves such atoms, so boron's coordination here, and the properties that depend on it, needn't be a real glass's."}, "run_times": ["melt and quench on the learned potential PET-MAD-S 1.6 (with VASP's single points, to correct its pressure), 6 runs (98 to 100 atoms): 5,910 to 6,148 s each on 4 vCPUs (AMD EPYC).", "r²SCAN+rVV10 relaxation in VASP, 6 runs (98 to 100 atoms): 202 to 415 s each on 16 vCPUs (AMD EPYC, Intel Xeon).", "r²SCAN response to a field in VASP, 4 runs (100 atoms): 627 to 1,106 s each on 16 vCPUs (AMD EPYC, Intel Xeon).", "r²SCAN+rVV10 force constants in VASP, 4 runs (100 atoms): 457 to 630 s each on 16 vCPUs (AMD EPYC).", "r²SCAN+rVV10 elastic constants in VASP, 6 runs (98 to 100 atoms): 526 to 1,227 s each on 16 vCPUs (AMD EPYC, Intel Xeon).", "HSE06 levels in VASP, 4 runs (100 atoms): 89 to 250 s each on 16 vCPUs (AMD EPYC, Intel Xeon).", "r²SCAN optical spectrum in VASP, 4 runs (100 atoms): 347 to 591 s each on 16 vCPUs (AMD EPYC)."]}